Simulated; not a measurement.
{"formula": "MnGa2", "space_group": "P4/mmm", "property": "Raman spectrum", "method": {"name": "harmonic modes at Γ, from force constants by displacements in r²SCAN", "program": "The DFT code, with our own scripts for the modes and their symmetries", "known_error": "In our tests on 8 metals, half of 23 measured Raman lines were met within 2.1%, but three were 13 to 15% off."}, "notes": ["Scattering by magnons is left out.", "The k-points can move a metal's low modes far: in our tests a denser mesh raised one by half in one metal, and made a large imaginary one real in another.", "The remaining notes are on the crystal's structure and ground state.", "r²SCAN can give a metal moments that are too large, or that the real one lacks, and can choose the wrong order."], "structure": {"cell": {"a": 4.315, "c": 2.627}, "sites": [["Mn", "1a", 0, 0, 0], ["Ga", "2e", 0, 0.5, 0.5]], "relaxed_in": "r²SCAN", "starting_structure": "a calculated one from the Alexandria database"}, "values": {"lines_allowed_by_symmetry": 0, "strongest_line_cm-1": null, "strongest_line_percent_of_area": null, "strongest_line_efficiency_1e-9_per_cm_per_sr": 0, "total_efficiency_1e-9_per_cm_per_sr": 0, "lines": [], "optical_modes_by_where_symmetry_allows_them": {"infrared": "A2u + 2Eu", "neither Raman nor infrared": "B2u"}}, "ground_state": {"method": "r²SCAN", "program": "dft", "energy_above_hull_meV_per_atom": 19, "magnetic_order": "antiferromagnetic"}, "notes_on_the_results": {"notes": ["There is no first-order Raman line. Weaker scattering by pairs of phonons isn't calculated.", "A separate calculation of its harmonic spectrum, by frozen waves, found no imaginary mode at its own wavevectors."]}, "run_times": {"this_property": ["r²SCAN finite-difference Γ-point phonons with their ground state (6 atoms, 832 k-points, spin-polarised): 2.1 min on 16 vCPUs (AMD EPYC)."]}}